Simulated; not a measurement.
{"formula": "Sc5Ga2Ge2", "space_group": "Cmce", "property": "optical response and colour of a metal", "method": {"name": "r²SCAN", "program": "dft", "known_error": "In our tests on 21 metals, its reflectance near 633 nm missed the measured one by 4 percentage points in the median, but by 19 to 28 in copper, TiN and AuAl₂, and in an earlier test by 38 in VN."}, "notes": ["The spectrum is that of independent particles, without local fields or spin–orbit coupling. The free electrons' damping isn't calculated, but taken as 0.1 eV. The transitions between bands are smeared by 0.1 eV, and their lifetimes, which would smooth peaks and dips, are left out.", "A reflectance is a flat surface's at normal incidence, and the colour is that of its mirror reflection in daylight. They and ε are means over polarisations. The film is free-standing and has that mean ε, and the sunlight is AM1.5G. The sphere is far smaller than the wavelength, and a value for a range is a mean over photon energy.", "The lowest plasmon is taken as the first energy at which ε₁ rises through zero with an ε₂ under 2, or under 5 if that zero is sharp. The strongest peak of energy loss can lie far higher. Over 8 eV ε₁ often grazes zero, so the plasmon can be many eV wide, and another zero could have counted. Its energy hasn't been tested against measurement."], "structure": {"cell": {"a": 13.943, "b": 7.274, "c": 7.185}, "sites": [["Sc", "4a", 0, 0, 0], ["Sc", "16g", 0.1401, 0.1743, 0.3285], ["Ga", "8f", 0, 0.1239, 0.6237], ["Ge", "8d", 0.2046, 0, 0]], "relaxed_in": "r²SCAN", "starting_structure": "a guess, made by putting other elements into a known structure and scaling its cell"}, "values": {"unscreened_plasma_energy_of_free_electrons_eV": 2.2, "least_unscreened_plasma_energy_over_polarisations_eV": 2.07, "polarisation_of_plasmon_and_onset": "along a", "lowest_plasmon_eV": 15.22, "interband_onset_eV": null, "reflectance_percent": {"450 nm": 42, "550 nm": 43, "633 nm": 50, "650 nm": 50}, "permittivity_at_633_nm": {"ε1": -0.33, "ε2": 14}, "interband_ε2": {"0.5 eV": 50, "0.75 eV": 51, "1 eV": 40, "1.25 eV": 28, "1.5 eV": 20, "2 eV": 14, "3 eV": 11, "5 eV": 9.2}, "plasmonic_quality_−ε1/ε2_at_633_nm": 0.02, "colour_CIELAB": {"L*": 73, "a*": 5, "b*": 3, "C*": 6}, "sunlight_absorbed_by_an_opaque_piece_percent": 47, "daylight_through_a_10_nm_film_percent": 35, "width_of_hyperbolic_range_eV": 0.0, "absorption_of_a_small_sphere_in_water_um2_per_um3": {"400 to 700 nm": 19, "700 to 1350 nm": 6.1}, "mean_interband_ε2_from_800_to_2500_nm": 38}, "ground_state": {"method": "r²SCAN", "program": "dft", "energy_above_hull_meV_per_atom": 43, "magnetic_order": "none"}, "notes_on_the_results": {"notes": ["The free electrons' plasma energy is 2.20 eV (2.3 along a, 2.1 along b and 2.2 along c). The plasmon is given for light polarised along a, where the crystal conducts best. That polarisation's ε₁ first rises through zero at 0.30 eV, but with an ε₂ of 66 that is too damped to count as a plasmon. The lowest zero that is sharp, or has little loss, is the plasmon at 15.22 eV.", "Up to 8 eV, the mean ε₂ of the transitions between bands has a local peak of 56 at 0.6 eV. For light polarised along a, the ε₂ of the transitions between bands is already over 1 at 0.3 eV, the lowest energy that is looked at, so no onset is given. A clear window, in which it stays under 1 just above the plasmon, is looked for only where the plasmon lies under 5 eV.", "At 633 nm, by axis, ε is 3.0 + 16i along a, −0.35 + 16i along b and −3.6 + 11i along c. Depending on the polarisation, it reflects 47% along a, 50% along b and 52% along c, a contrast of 4 points by the unrounded values.", "The absorption of a small sphere of it in water has no strong, clear peak between 0.5 and 5 eV, but rises to 48 μm² per μm³ by 5 eV. The sphere's plasmon needs ε₁ near −3.5 and a small ε₂.", "From 1.55 eV to 2.30 eV, ε₁ is negative for one polarisation and positive for another, and that is the widest of several such stretches. But to count as hyperbolic it has to be larger in size than ε₂ in both, and no such range is 0.05 eV wide. Within that stretch it comes nearest at 1.84 eV, where ε is 3.6 + 16i along a, −0.25 + 17i along b and −5.4 + 12i along c."]}, "run_times": {"this_property": ["r²SCAN single point with independent-particle optics (18 atoms, 180 k-points, 90-point k-mesh for the optics, 264 bands, k·p interpolation between the k-points): 2.0 min on 16 vCPUs (Intel Xeon)."]}}